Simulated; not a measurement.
{"formula": "Hf3TiFe4", "space_group": "P4/mmm", "property": "relaxed structure and formation energy", "method": {"name": "r²SCAN", "program": "our DFT code", "known_error": "On magnetic metals in our tests, it missed measured formation enthalpies by 0.08 eV per atom and volumes by 2% on average. Its competing phases and elements may have used any of our builds. Put on one zero, their energies agreed within 0.13 meV per atom in nine of ten, but about one magnetic run in fifty ended in another state."}, "notes": ["A learned potential took the relaxation's first steps, and DFT finished it. No distortion of lower symmetry was looked for, except any that an order of spins or orbitals brings, so the crystal may be unstable against one.", "The values with spin–orbit coupling rest on a further run, with no atom moved and the spins started along c. All the others leave it out. In our tests on six compounds, our DFT code and VASP differed by 0.01 eV per atom on average in the coupling's effect on the formation energy.", "The hull is built from a list of measured and predicted phases of these elements, in the same method. Most of those were relaxed by a learned potential and then loosely by DFT, which in a few left the potential's cell as it was.", "In our tests the cohesive energies of 22 transition metals missed by 0.4 eV per atom on average, and a compound carries its elements' errors in proportion.", "The states at the Fermi level are averaged over about 0.1 eV.", "A label such as Hf1 counts that element's sites, in the structure's order.", "The formation energy is relative to hcp Hf, ω-Ti (lower in r²SCAN than its usual form) and ferromagnetic bcc Fe.", "Our list of phases has no other structure of this formula, so none was compared.", "r²SCAN puts the magnetic metals Cr, Fe and Co too low in energy beside many of their compounds, so one that has been made can seem unstable, most of all where that element is among its competing phases. In our tests, the formation energies of CoSb, Co₂P, Zr₂Co, HfCo₂, FeGe, FeSi and Cr₃Si lay about 0.1 to 0.2 eV per atom above measured ones, but those of Pt's alloys with Cr or Fe (CrPt₃, FePt, FePt₃ and Fe₃Pt) lay about as far below.", "r²SCAN can give a metal moments that are too large, or that the real one lacks, and can choose the wrong order."], "structure": {"cell": {"a": 3.095, "c": 12.302}, "sites": [["Hf", "1a", 0, 0, 0], ["Hf", "2g", 0, 0, 0.2557], ["Ti", "1b", 0, 0, 0.5], ["Fe", "2h", 0.5, 0.5, 0.127], ["Fe", "2h", 0.5, 0.5, 0.3831]], "relaxed_in": "r²SCAN", "before_relaxation": {"source": "a calculated one from the Alexandria database", "space_group": "P4/mmm", "cell": {"a": 3.093, "c": 12.37}, "sites": [["Hf", "1a", 0, 0, 0], ["Hf", "2g", 0, 0, 0.2556], ["Ti", "1b", 0, 0, 0.5], ["Fe", "2h", 0.5, 0.5, 0.1278], ["Fe", "2h", 0.5, 0.5, 0.384]]}}, "values": {"formation_energy_eV_per_atom": -0.129, "energy_above_hull_meV_per_atom": 72, "cohesive_energy_eV_per_atom": 5.43, "band_gap_eV": 0.0, "states_at_fermi_level_per_eV_per_atom": 0.23, "unenhanced_sommerfeld_coefficient_mJ_per_K2_per_mol_of_atoms": 0.53, "density_g_per_cm3": 11.37, "volume_Å3_per_atom": 14.73, "magnetic_order": "antiferromagnetic", "kind_of_order_is_decided_in_this_method": true, "net_moment_μB_per_formula_unit": 0.0, "formation_energy_with_spin_orbit_eV_per_atom": -0.14, "band_gap_with_spin_orbit_eV": 0.0, "states_at_fermi_level_with_spin_orbit_per_eV_per_atom": 0.23, "dimensions_of_bonding": 3, "is_polar": false, "nearest_neighbours_Å": {"Ti–Fe": 2.62, "Hf–Fe": 2.69}, "neighbours": {"Hf1": "8 Fe at 2.69 Å and 6 Hf (4 at 3.10 and 2 at 3.14 Å)", "Hf2": "8 Fe (4 at 2.69 and 4 at 2.70 Å), 1 Ti at 3.01 Å and 5 Hf (4 at 3.10 and 1 at 3.14 Å)", "Ti": "8 Fe at 2.62 Å, 2 Hf at 3.01 Å and 4 Ti at 3.10 Å", "Fe1": "8 Hf (4 at 2.69 and 4 at 2.70 Å) and 6 Fe (4 at 3.10, 1 at 3.12 and 1 at 3.15 Å)", "Fe2": "4 Ti at 2.62 Å, 4 Hf at 2.69 Å and 6 Fe (1 at 2.88, 4 at 3.10 and 1 at 3.15 Å)"}, "lowest_mixture_of_other_formulas": [{"formula": "HfFe2", "space_group": "Fd-3m", "share_of_atoms": 0.562, "formation_energy_eV_per_atom": -0.256, "structure_is_from": "the Materials Project"}, {"formula": "TiFe", "space_group": "Pm-3m", "share_of_atoms": 0.25, "formation_energy_eV_per_atom": -0.228, "structure_is_from": "the Materials Project"}, {"formula": "Hf", "share_of_atoms": 0.188}], "energy_above_that_mixture_meV_per_atom": 72}, "notes_on_the_results": {"notes": ["It has no gap, as the valence and conduction bands overlap, by at least 0.60 eV.", "With spin–orbit coupling it has no gap, as the valence and conduction bands overlap by at least 0.47 eV. Without it there is none, as they overlap by at least 0.60 eV. The two overlaps come from different k-points, so a change in them needn't all be the coupling's."]}, "run_times": {"relaxation_and_ground_state": ["The learned potential PET-OMat, first guess at the structure, which DFT may not use (8 atoms): 6 s on 4 vCPUs (AMD EPYC).", "Our DFT code, r²SCAN single point, 3 runs (8 atoms, spin-polarised): from 42 s (324 k-points, light settings) to 2.3 min (72 k-points) on 4 vCPUs (AMD EPYC), summing to 3.9 min.", "Our DFT code, r²SCAN single point (16 atoms, 200 k-points, spin-polarised, light settings): 74 s on 16 vCPUs (AMD EPYC).", "Our DFT code, r²SCAN relaxation, 7 runs: from 13 s (8 atoms, 768 k-points, 4 steps) to 1.8 min (16 atoms, 384 k-points, spin-polarised, 5 steps) on 16 vCPUs (AMD EPYC), summing to 5.3 min.", "Our DFT code, r²SCAN relaxation (8 atoms, 324 k-points, 5 steps): 20 s on 4 vCPUs (AMD EPYC).", "Our DFT code, r²SCAN single point, 28 runs: from 12 s (8 atoms, 392 k-points, light settings) to 87 s (16 atoms, 200 k-points, spin-polarised, light settings) on 4 vCPUs (AMD EPYC), summing to 21 min.", "Our DFT code, r²SCAN single point, 14 runs (16 atoms, spin-polarised): from 20 s (216 k-points, light settings) to 78 s (384 k-points) on 16 vCPUs (AMD EPYC), summing to 9.6 min.", "Our DFT code, r²SCAN single point with band energies, 4 runs (8 atoms, 768 k-points, spin-polarised): from 24 s (bands at 59 k-points) to 63 s (bands at 565 k-points) on 16 vCPUs (AMD EPYC), summing to 2.5 min.", "Our DFT code, r²SCAN single point with density of states (8 atoms, 200 k-points, 1,600-point k-mesh for the density of states, spin-polarised): 24 s on 16 vCPUs (AMD EPYC).", "Our DFT code, r²SCAN+SOC single point with density of states (8 atoms, 200 k-points, 1,600-point k-mesh for the density of states): 66 s on 16 vCPUs (AMD EPYC).", "Our DFT code, r²SCAN+SOC single point with band energies (8 atoms, 200 k-points, bands at 12 k-points): 86 s on 4 vCPUs (AMD EPYC).", "Together these used 7.2 vCPU-hours."]}}